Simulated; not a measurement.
{"formula": "Sr2CoMoO6", "space_group": "P-1", "property": "band gap and magnetic moments under pressure", "method": {"name": "r²SCAN+U (U = 2.3 eV on Co and 2.7 eV on Mo), from cells of slightly less and more volume with the shape and atoms relaxed, at 0 K", "program": "dft", "known_error": "In our tests of r²SCAN on nine mostly stiff crystals without moments, the gap's dE/d ln V was on average 1.0 eV from the measured one and its dE/dP 7 meV per GPa, though a soft crystal's error per GPa can be many times that, and those tests say nothing of a magnet's slopes."}, "notes": ["The remaining notes are on the crystal's structure and ground state.", "In our tests on oxides, the gap in r²SCAN with a U missed measured ones by 0.5 eV on average, and was about as often too wide as too narrow.", "r²SCAN+U can choose the wrong magnetic order, or give one to a crystal that really has none.", "With a U, an order of the d orbitals can distort a crystal far more than it really does."], "caution": "Some of these results are doubtful; see the notes after them.", "structure": {"cell": {"a": 5.573, "b": 5.582, "c": 5.591, "alpha": 119.51, "beta": 119.88, "gamma": 90.26}, "sites": [["Sr", "2i", 0.2522, 0.747, 0.4996], ["Co", "1a", 0, 0, 0], ["Mo", "1e", 0.5, 0.5, 0], ["O", "2i", 0.2219, 0.7017, 0.9925], ["O", "2i", 0.2752, 0.2067, 0.9616], ["O", "2i", 0.2832, 0.2809, 0.5206]], "relaxed_in": "r²SCAN+U (U = 2.3 eV on Co and 2.7 eV on Mo)", "starting_structure": "a calculated one from the Materials Project"}, "values": {"gap_slope_with_pressure_meV_per_GPa": null, "gap_slope_with_log_volume_eV": null, "least_direct_gap_slope_with_log_volume_eV": null, "log_moment_slope_with_log_volume": null, "hydrostatic_bulk_modulus_GPa": null}, "ground_state": {"method": "r²SCAN+U", "program": "dft", "energy_above_hull_meV_per_atom": 0, "band_gap_eV": 1.88, "magnetic_order": "antiferromagnetic"}, "notes_on_the_results": {"notes": ["Under pressure the cell's shape doesn't follow smoothly, so the numbers that follow may be far off, and don't count as results. With 2% less and more volume (steps of 0.02 in ln V), and the shape and atoms relaxed, in the same magnetic order, the pressure changes by +3.00 and −2.82 GPa, which is a bulk modulus of 146 GPa. Each 1% of volume changes a by 0.43%, b by 0.46% and c by 0.24%, and the angles too. The r²SCAN+U gap changes by −78 meV when squeezed and by +84 meV when stretched, so dE/d ln V is 4.04 eV and dE/dP is −27.7 meV per GPa. The least direct gap changes by −63 meV when squeezed and by +73 meV when stretched. Those make no single slope. The squeezed side alone gives a dE/d ln V of 3.14 eV and the stretched side 3.64, and neither counts as a result. The integral of the spin density's size, which is 0.30 μB per atom, changes by +0.02% when squeezed and by −0.04% when stretched, so d ln m/d ln V is −0.01.", "Its elastic constants didn't settle whether the structure is mechanically stable, and these results are for it with its symmetry kept.", "The remaining notes are on the crystal's structure and ground state.", "The crystal's relaxation began in space group I4/m with 10 atoms in the primitive cell, and didn't keep that symmetry."]}, "run_times": {"this_property": ["r²SCAN+U relaxation in a fixed cell, 11 runs (20 atoms, 168 k-points, spin-polarised): from 38 s (1 step) to 2.3 min (5 steps) on 16 vCPUs (AMD EPYC), summing to 21 min.", "r²SCAN+U single point with band energies, 3 runs (20 atoms, 168 k-points, spin-polarised): from 34 s to 96 s (both of those: bands at 53 k-points) on 16 vCPUs (AMD EPYC), summing to 3.1 min.", "Together these used 6.4 vCPU-hours."]}}